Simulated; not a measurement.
{"formula": "La3Zn4Si4", "space_group": "Immm", "property": "orbital make-up of the electronic states", "method": {"name": "r²SCAN, with Löwdin's projections of the states", "program": "our DFT code", "known_error": "In our tests on 61 crystals, our DFT code and VASP agreed within 0.05 eV on a centre and 1 point on a share nine times in ten, but another choice of orbitals often changes a share by 10 to 60% of itself, and typically moves a centre by 0.1 eV, or by 0.3 for an early metal's d and 0.7 for a metal's p."}, "notes": ["Our DFT code projects the states on free atoms' orbitals, made orthogonal by Löwdin's method, and our own script averages over energy, so counts and shares are approximate.", "A shell's centre is the mean energy of the middle 80% of its filled states, over all its element's atoms, and its marks are the means around their 10% and 90% points. Its count includes its share of the bonds, so a formally empty shell has one too.", "In our tests against measurement (in arXiv:1505.05245 and arXiv:2007.11150), r²SCAN put the d states of Zn and Cd 1.6 to 3.2 eV too high.", "Energies are from the Fermi level, and states are counted down to −12 eV, or −17 for La 5d, Zn 3d and Si 3p. A shell may have gaps between its marks, so its centre is a mean and needn't be a level. Weight in a distant band can pull a mark far out, and the centre too.", "Densities of states are of both spins, and are converged to about 5%, except beside narrow peaks and in dips. Those at the Fermi level are averaged over about 0.1 eV, so beside a steep edge they take in its tail.", "The rest of the states lies in shells that aren't named, such as most elements' outer s, or in no orbital, as between the atoms. Most metals' empty p shells aren't projected on, so their neighbours' counts and shares take in part of that weight.", "The d shell of La is wide enough to take in part of the neighbours' states, so its weight in the filled states and at the Fermi level can be too high.", "The f shell of La is empty in the free atom, so its count is mixed in from other states, and its weight in the filled states and at the Fermi level depends much on the projection."], "structure": {"cell": {"a": 4.226, "b": 4.336, "c": 24.64}, "sites": [["La", "2a", 0, 0, 0], ["La", "4j", 0.5, 0, 0.1469], ["Zn", "4i", 0, 0, 0.2495], ["Zn", "4j", 0.5, 0, 0.4047], ["Si", "4i", 0, 0, 0.4517], ["Si", "4j", 0.5, 0, 0.3067]], "relaxed_in": "r²SCAN", "starting_structure": "a calculated one from the Open Quantum Materials Database"}, "values": {"filled_shells": {"La 5d": {"electrons_per_atom": 2.5, "centre_eV": -2.34, "lower_mark_eV": -7.5, "upper_mark_eV": -0.2}, "La 4f": {"electrons_per_atom": 0.2, "centre_eV": -1.94, "lower_mark_eV": -5.9, "upper_mark_eV": -0.2}, "Zn 3d": {"electrons_per_atom": 9.9, "centre_eV": -7.8, "lower_mark_eV": -8.2, "upper_mark_eV": -7.4}, "Si 3p": {"electrons_per_atom": 3.4, "centre_eV": -2.95, "lower_mark_eV": -6.6, "upper_mark_eV": -1.1}}, "states_at_the_fermi_level_per_eV_per_atom": 0.33, "mean_states_per_eV_per_atom_in_ranges_from_the_fermi_level": {"−1.5 to 0 eV": 0.42, "−0.3 to 0 eV": 0.47, "0 to 0.3 eV": 0.24, "0 to 1.5 eV": 0.43}, "shares_at_the_fermi_level_percent": {"La 5d": 60, "Si 3p": 14, "La 4f": 5, "Zn 3d": 1, "the rest": 20}, "states_at_the_fermi_level_per_eV_per_atom_of_its_element": {"La 5d": 0.73, "La 4f": 0.06, "Zn 3d": 0.01, "Si 3p": 0.13}}, "ground_state": {"method": "r²SCAN", "program": "our DFT code", "energy_above_hull_meV_per_atom": 5, "magnetic_order": "none"}, "notes_on_the_results": {"notes": ["Within 1.5 eV of the Fermi level the density of states, per eV and atom and averaged over about 0.1 eV, is highest (0.77) at +1.35 eV. Within 1.5 eV of the Fermi level it is lowest (0.16) at +0.45 eV."]}, "run_times": {"this_property": ["Our DFT code, r²SCAN single point with density of states (11 atoms, 9×9×9 k-mesh, 16×16×16 k-mesh for the density of states): 56 s on 16 vCPUs (AMD EPYC)."]}}